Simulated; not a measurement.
{"formula": "Y2O3", "space_group": "Ia-3", "property": "a dopant's or impurity's charge states, levels and formation energy", "of": {"defect": "Sc on Y's site", "site": ["Y", "8a", 0, 0, 0]}, "series": ["Guests on Y's site in Y2O3 (Ia-3)", "Sc on Y's site in different crystals"], "results": {"r²SCAN": {"method": {"name": "r²SCAN supercell at one k-point, searched from several starting structures in PBEsol, corrected for its size, and set against HSE06's band edges, with the energies of the states that are stable or nearly so from a larger supercell of 160 atoms", "program": "VASP 6.6.1 for the supercells and the alignment of the band edges, and our DFT code for the host's permittivities, gap in HSE06 and competing phases, with our own scripts for the search, the relaxations and the size correction", "known_error": "As it's run here, against 16 measured levels of s and p elements on a site (12 in Si or Ge), this method was 0.09 eV off on average, or 7% of the gap (34% at worst), where guessing mid-gap is 31% off. That passed our mark. It gave no value for 2 more. The tests of the method as it's run here weren't blind: the calculation, and our rules for which values count, were refined after results on those cases had been seen, though nothing was fitted to them. Formation energies were checked only for 8 interstitial 3d metals in Si, and were 0.43 eV (16%) from measured ones on average, and mostly too low.", "formation_energies": "They are VASP's, all lowered by 0.05 eV, which is our DFT code's difference from it on single points at a charge of 0, each with its own elements. That is because VASP's PAW files here are lighter."}, "values": {"host_band_gap_in_HSE06_eV": 5.65, "transition_levels": [], "formation_energy_with_fermi_level_at_valence_band_top_eV": {"0": 0.33, "-2": 11.79}, "formation_energy_with_fermi_level_in_mid_gap_eV": 0.33, "growth_for_these_energies": {"favours_the_defect": "most", "chemical_potentials_from_elements_at_0_K_eV": {"Sc": -0.01, "Y": 0.0}, "in_equilibrium_with": ["solid Y₃ScO₆ (structure by analogy)"]}}, "bader_charges": {"method": "Bader's partition of r²SCAN's density in our DFT code, on VASP's structures and spins, in units of e. They are usually much smaller than formal charges.", "by_the_cell's_charge": {"0": {"guest": 2.12, "atom_that_it_replaces": 2.22, "nearest_neighbours": [{"element": "O", "count": 6, "mean_charge": -1.46, "in_the_perfect_crystal": -1.47}]}}}, "second_code": {"method": "Our DFT code repeated the stable states in r²SCAN as single points on VASP's structures and spins, with its own PAW files and its own energies of the elements. It then searched each for a lower electronic state, with the spin free and the atoms held. The structures, the band edges, any change in a larger supercell and any hydrogen-like estimate are taken from the first calculation, so those aren't checked. For a localised carrier only the closed shell at its structure was repeated, since its energy is taken from that.", "formation_energy_from_the_elements_in_mid_gap": {"VASP_eV": 0.37, "dft_eV": 0.32, "difference_as_percent": -13.9}, "search_by_charge": {"0": "It found no state more than 0.05 eV lower."}}}, "HSE06": {"method": {"name": "HSE06 supercell at one k-point, with the atoms relaxed from where r²SCAN left them after a search in PBEsol, and corrected for its size, with r²SCAN's changes of energy in a larger supercell of 160 atoms", "program": "Our DFT code, after the semilocal runs in VASP 6.6.1, with our own scripts for the search, the relaxations and the size correction", "known_error": "As it's run here, against 18 measured levels of s and p elements on a site (13 in Si or Ge), this method was 0.08 eV off on average, or 9% of the gap (36% at worst), and mostly too high, where guessing mid-gap is 32% off. That passed our mark. The tests of the method as it's run here weren't blind: the calculation, and our rules for which values count, were refined after results on those cases had been seen, though nothing was fitted to them."}, "values": {"host_band_gap_eV": 5.65, "stable_charges": [0], "further_charges_may_be_stable": true, "transition_levels": []}}, "DD-RSH-CAM": {"method": {"name": "DD-RSH-CAM supercell at one k-point, with the atoms relaxed from where r²SCAN left them after a search in PBEsol, and corrected for its size, with r²SCAN's changes of energy in a larger supercell of 160 atoms", "program": "Our DFT code, after the semilocal runs in VASP 6.6.1, with our own scripts for the search, the relaxations and the size correction", "known_error": "As it's run here, against 16 measured levels of s and p elements on a site (13 in Si or Ge), this method was 0.10 eV off on average, or 10% of the gap (42% at worst), and mostly too high, where guessing mid-gap is 31% off. That passed our mark. It gave no value for 2 more. The tests of the method as it's run here weren't blind: the calculation, and our rules for which values count, were refined after results on those cases had been seen, though nothing was fitted to them."}, "values": {"host_band_gap_eV": 7.08, "stable_charges": null, "transition_levels": [{"charges": "+1/0", "above_valence_band_eV": null, "below_conduction_band_eV": null}, {"charges": "0/-2", "above_valence_band_eV": null, "below_conduction_band_eV": null}]}}}, "formation_energy_from_the_elements_in_mid_gap": {"about": "The guest comes from its element at 0 K, and any atom that it replaces returns to its own, so no compound limits their chemical potentials. The Fermi level is in the middle of HSE06's gap, and each method has its own lowest charge there. The elements have r²SCAN's structures and magnetic orders in each method, but for weak moments and moves worth under 0.05 eV, and any change that r²SCAN found in a larger supercell is added in each. Unless it's noted otherwise, the r²SCAN and rev-vdW-DF2 values are VASP's, shifted by our DFT code's difference from it on single points in r²SCAN. The HSE06 value comes from the same code and supercells as its levels, with no dispersion forces. The rev-vdW-DF2 value comes from single points in VASP on r²SCAN's structures and spins, at each charge within 0.5 eV of the lowest in r²SCAN. HSE06's and rev-vdW-DF2's formation energies haven't been checked against measurements. HSE06's value rests on elemental Sc and Y, and a hybrid is poorly suited to a metal with partly filled d bands.", "r²SCAN": {"program": "VASP, shifted towards our DFT code", "charge": 0, "energy_eV": 0.32}, "HSE06": {"program": "our DFT code", "charge": 0, "energy_eV": 0.27, "by_charge_with_fermi_level_at_valence_band_top_eV": {"0": 0.27}}, "rev-vdW-DF2": {"program": "VASP, shifted towards our DFT code", "charge": 0, "energy_eV": 0.31}, "agreement": {"on_the_sign": "they agree", "spread_eV": 0.05, "spread_as_percent_of_the_mean_size": 17}}, "explaining_quantities": {"about": "These are for the first supercell, and the charges that came out stable, except those whose energy is only an estimate. Each functional relaxes from the last one's structure, and stops once it's predicted to gain under 8 meV more (16 in r²SCAN, after its first step), so distances may be a few hundredths of an Å off its own minimum, or still the last one's. One k-point can split bonds that should be equal, by as much as 6% for a soft centre in a narrow gap, and so a splitting of that size doesn't show a real distortion. A guest's move off its site may be false too. Orbitals are Kohn–Sham ones at the supercell's one k-point, which misses the band edges, and count from that functional's own valence-band top with no correction for the cell's charge, so they aren't transition levels. The nearest atoms needn't all be bonded.", "host_band_edges_on_r²SCAN's_structure_with_the_mean_potentials_aligned": {"r²SCAN": {"valence_band_top_eV": 0.0, "conduction_band_bottom_eV": 4.67}, "HSE06": {"valence_band_top_eV": -0.74, "conduction_band_bottom_eV": 4.92}}, "host_static_permittivity_in_r²SCAN_principal_values": [12.8, 12.8, 12.8], "r²SCAN": {"moments_and_shares": "within VASP's atomic spheres", "nearest_atoms_of_the_replaced_atom_Å": {"O": [2.28, 2.28, 2.28, 2.28, 2.28, 2.28]}, "by_charge": {"+1": {"is_settled": false, "nearest_atoms_Å": {"O": [2.07, 2.14, 2.16, 2.18, 2.2, 2.29]}, "guest_off_its_site_Å": 0.13, "largest_move_of_a_host_atom_Å": 0.21, "percent_of_the_trapped_carrier_on_the_guest": 0}, "0": {"no_atom_moved_in_this_functional": true, "nearest_atoms_Å": {"O": [2.17, 2.17, 2.18, 2.18, 2.19, 2.19]}, "guest_off_its_site_Å": 0.01, "largest_move_of_a_host_atom_Å": 0.12, "the_cell's_moment_μB": 0, "highest_filled_orbital": {"eV": -0.02, "percent_on_the_guest": 0}, "lowest_empty_orbital": {"eV": 4.95, "percent_on_the_guest": 6}}}}, "HSE06": {"moments_and_shares": "Hirshfeld's and Voronoi's, in our DFT code", "nearest_atoms_of_the_replaced_atom_Å": {"O": [2.28, 2.28, 2.28, 2.28, 2.28, 2.28]}, "by_charge": {"+2": {"is_settled": false, "nearest_atoms_Å": {"O": [2.0, 2.01, 2.14, 2.16, 2.18, 2.2]}, "guest_off_its_site_Å": 0.34, "largest_move_of_a_host_atom_Å": 0.87, "the_cell's_moment_μB": 0, "highest_filled_orbital": {"eV": -0.07, "percent_on_the_guest": 0}, "lowest_empty_orbital": {"eV": 5.02, "percent_on_the_guest": 1}}, "0": {"no_atom_moved_in_this_functional": true, "nearest_atoms_Å": {"O": [2.17, 2.17, 2.18, 2.18, 2.19, 2.19]}, "guest_off_its_site_Å": 0.01, "largest_move_of_a_host_atom_Å": 0.12, "the_cell's_moment_μB": 0, "highest_filled_orbital": {"eV": -0.02, "percent_on_the_guest": 0}, "lowest_empty_orbital": {"eV": 5.98, "percent_on_the_guest": 2}}}}, "DD-RSH-CAM": {"moments_and_shares": "Hirshfeld's and Voronoi's, in our DFT code", "nearest_atoms_of_the_replaced_atom_Å": {"O": [2.28, 2.28, 2.28, 2.28, 2.28, 2.28]}, "by_charge": {"+2": {"is_settled": false, "nearest_atoms_Å": {"O": [2.0, 2.01, 2.12, 2.18, 2.2]}, "guest_off_its_site_Å": 0.34, "largest_move_of_a_host_atom_Å": 0.89, "the_cell's_moment_μB": 0, "highest_filled_orbital": {"eV": -0.08, "percent_on_the_guest": 0}, "lowest_empty_orbital": {"eV": 6.79, "percent_on_the_guest": 1}}, "+1": {"is_settled": false, "nearest_atoms_Å": {"O": [2.05, 2.14, 2.17, 2.2, 2.3]}, "guest_off_its_site_Å": 0.15, "largest_move_of_a_host_atom_Å": 0.27, "the_cell's_moment_μB": 1, "moment_on_the_guest_μB": 0.0, "highest_filled_orbital": {"eV": -0.06, "percent_on_the_guest": 0}, "lowest_empty_orbital": {"eV": 3.82, "percent_on_the_guest": 1}}, "0": {"is_settled": false, "no_atom_moved_in_this_functional": true, "nearest_atoms_Å": {"O": [2.17, 2.17, 2.18, 2.18, 2.19, 2.19]}, "guest_off_its_site_Å": 0.01, "largest_move_of_a_host_atom_Å": 0.12, "the_cell's_moment_μB": 0, "highest_filled_orbital": {"eV": -0.02, "percent_on_the_guest": 0}, "lowest_empty_orbital": {"eV": 7.43, "percent_on_the_guest": 1}}, "-2": {"is_settled": false, "nearest_atoms_Å": {"O": [2.33, 2.33, 2.33]}, "guest_off_its_site_Å": 0.23, "largest_move_of_a_host_atom_Å": 0.26, "the_cell's_moment_μB": 0, "highest_filled_orbital": {"eV": 5.52, "percent_on_the_guest": 13}, "lowest_empty_orbital": {"eV": 7.49, "percent_on_the_guest": 3}}}}}, "structure": {"host": {"relaxed_in": "r²SCAN", "relaxed_by": "our DFT code", "cell": {"a": 10.609}, "sites": [["Y", "8a", 0, 0, 0], ["Y", "24d", 0.2826, 0, 0.25], ["O", "48e", 0.0983, 0.1408, 0.6299]], "starting_structure": "a measured one from the Crystallography Open Database"}, "defect_in_r²SCAN": {"supercell_vectors_Å": [[0.0, 0.0, -10.609], [0.0, 10.609, 0.0], [10.609, 0.0, 0.0]], "the_16_nearest_atoms_from_the_guest_by_charge_Å": {"+1, not settled": [["O", 0.9, -1.37, -1.26], ["O", 1.37, 1.39, -0.88], ["O", 1.29, -0.89, 1.49], ["O", -1.49, -1.18, 1.06], ["O", -1.4, 1.03, -1.34], ["O", -0.92, 1.58, 1.38], ["Y", 2.23, 0.08, -2.55], ["Y", 2.58, -2.22, 0.08], ["Y", -0.07, 2.69, -2.19], ["Y", -0.04, -2.54, 2.37], ["Y", -2.74, 2.37, 0.04], ["Y", -2.4, 0.02, 2.77], ["Y", -0.08, -2.58, -2.9], ["Y", -2.71, -2.9, 0.07], ["Y", -3.05, 0.05, -2.56], ["Y", 2.58, 3.04, 0.1]], "0": [["O", -0.96, 1.42, 1.33], ["O", 1.42, 1.33, -0.96], ["O", 1.34, -0.96, 1.43], ["O", -1.34, 0.96, -1.43], ["O", -1.43, -1.34, 0.96], ["O", 0.96, -1.44, -1.34], ["Y", 2.27, 0.01, -2.62], ["Y", -0.02, 2.62, -2.27], ["Y", -2.27, -0.02, 2.62], ["Y", -2.62, 2.27, 0.01], ["Y", 0.01, -2.62, 2.27], ["Y", 2.62, -2.28, -0.02], ["Y", 2.64, 2.98, 0.01], ["Y", 0.01, 2.64, 2.98], ["Y", 2.98, 0.01, 2.64], ["Y", -2.99, -0.02, -2.64]]}}}, "notes": {"on all the methods": ["Charges from +2 to −2 were calculated, in a supercell of 80 atoms whose images lie 10.6 Å apart. There, at one mean-value k-point, away from Γ, VASP relaxed 75 defect structures with PBEsol, and then, with r²SCAN, the best at each charge that the defect held. A relaxation stops, often at its first step in the second functional, once it is predicted to gain under 4 meV more in the first or 8 meV in the second (16 after its first step), and that gain is counted. One that runs out of steps may have up to 50 meV left. The size correction (after Kumagai and Oba) uses a static permittivity of 12.8. Of the structures in PBEsol, 28 began from random distortions on the reported site, at charges of +2, 0 and −2, and twelve of these came to no usable end. Where PBEsol left other forms near the best there, the lowest few were relaxed in r²SCAN too. Last, two in PBEsol began from the best structure of a nearby charge. That stage found no clearly lower state that is counted. Each of two sites of Y had its own search through the charges. The numbers here are for the site Y1, on which the defect costs least in r²SCAN, to within 0.1 eV, in mid-gap.", "The levels on the other site are only for information, and are from r²SCAN's energies in the first supercell, counted from HSE06's valence-band top. On Y2 it costs 0.06 eV more in mid-gap, and has (+2/+1) unsettled at 0.50 eV; (+1/0) at 0.76 eV; (0/−1) at 5.54 eV.", "An electron that might trap itself beside it wasn't sought.", "Only the nearest neighbours are listed, so longer bonds may be left out.", "An element's sites are numbered in the order in which the structure lists them.", "Every value leaves out spin–orbit coupling, which in r²SCAN hardly changes the host's gap.", "The host was relaxed with its symmetry kept. On a coarser k-mesh that both codes took, VASP's gap with the supercell's PAW files differs from our DFT code's in HSE06 by −0.007 eV (−0.1%), and in DD-RSH-CAM by −0.018 eV (−0.3%).", "DD-RSH-CAM's share of exact exchange comes from the electronic permittivity in r²SCAN, and wasn't made self-consistent. Fitted to the screening in the random-phase approximation on r²SCAN's bands, its inverse range is 1.37 Å⁻¹.", "The search can still miss a lower structure. In 91 settled defects of a random sample, twelve further random starting structures at each charge that they held lowered the least energy at some Fermi level by over 0.1 eV in 11, in r²SCAN's first supercell. The median of those falls was 0.4 eV (17% of the gap), and the largest 1.9 eV. Counting unstable charges too, 27 of 424 states fell by over 0.1 eV. This record's values include no such further random structures.", "To scale any error here, 0.1 eV is 1.8% of this crystal's gap in HSE06. The tests and other runs of ours that the methods' notes cite mostly used earlier builds of the programs."], "on r²SCAN": ["Aligned by the mean electrostatic potential, HSE06's valence-band top lies 0.74 eV below r²SCAN's, and its conduction-band bottom 0.24 eV above r²SCAN's, whose gap is 4.67 eV with the supercell's settings. Unless it is said below, a deep level stays put while those edges move, so its depth changes by that edge's shift.", "With r²SCAN, VASP also relaxed the states that are stable or nearly so in a larger supercell, of 160 atoms whose images lie 15.0 Å apart, and corrected them likewise. That changed their energies by +0.01 eV at +2, −0.01 eV at +1 with the hole trapped, 0.00 eV at 0 and +0.07 eV at −2. The results include those changes, while the structures and the relaxation that follows a capture are the first cell's. Any other charge takes the change of the nearest one that was repeated without a trapped carrier. Counting from the valence-band top, the first cell alone gave (+1/0) at 0.61 eV. Not all of that is settled.", "No negative state was found to be stable in the gap (though the crossing (0/−2) lies only 0.07 eV inside the conduction band).", "At a charge of 0, it has 6 O at 2.18 Å, where Y had 6 O at 2.28 Å. At a charge of +1 the defect has the localised hole. 64% of its orbital is on one O, with 8% on another O nearby. The first O's bond to Sc, of 2.17 Å, lengthens by 0.11 Å, and its 3 bonds to Y, of 2.27 to 2.33 Å, lengthen by between 0.06 and 0.23 Å.", "At a charge of +2 it or the atoms near it can rearrange, but the best such structure that was found misses being stable by 0.07 eV where it comes nearest: it has 6 O at 2.01 to 2.20 Å, where Y had 6 O at 2.28 Å, and lies 0.3 Å off the site, and 2 O atoms have moved 0.6 to 0.8 Å off their sites, and two O have formed a bond of 1.56 Å.", "The following capture's numbers are only for information, and aren't settled, since the energy of one of its two charges isn't. At a charge of +1 the defect can capture an electron from the conduction-band bottom, which frees 5.04 eV. The atoms then move, by 2.2 amu^½ Å in mass-weighted distance, and give 1.04 eV to phonons, so the emission peaks at 3.99 eV. Of that relaxation, 0.32 eV is the correction for the cell's size, mostly for the ions' polarisation beyond it. The motion and its forces are only those within the cell. By the forces that set off that motion, the phonons' mean energy is 50 meV, and so the Huang–Rhys factor is 21. That makes the band 0.54 eV wide at half its height in the cold, and 0.62 eV at 300 K. The two states' parabolas cross 3.8 eV up, which is the classical barrier to capture without light. Any error in HSE06's gap passes into these energies.", "Where Sc has a partly filled d or f shell, its levels are less sure, since r²SCAN misplaces such a shell.", "A hole traps itself beside it by 0.62 eV, and in the perfect crystal by 0.51 eV, so the defect hardly binds it, and the energy and levels at a charge of +1 aren't counted.", "These numbers aren't settled, and are only for information. With the Fermi level at the valence-band top, the formation energy came out at −0.22 eV at a charge of +2 and −0.29 eV at +1. A localised carrier's energy is from an orbital of the distorted cell without it, and moves with its band edge from r²SCAN to HSE06. Counted from the valence-band top, the runs put the level (+1/0) at 0.62 eV.", "O₂ is taken as no richer than at 1000 K and 1 bar, and all else is at 0 K.", "HSE06 often makes so wide a gap too narrow, by a few tenths of an eV or, in the widest, by over 2 eV, so levels may lie further from one edge or both than is given, and one just inside the true gap may be missed. The edges' error also passes into the formation energies of charged states, and of those with a shallow or localised carrier.", "The chemical potentials rest on energies at 0 K in r²SCAN, by our DFT code, of the elements, the host and any competing phases, each relaxed within its symmetry and searched for lower magnetic states in small cells. Those phases were picked from lists of known and predicted crystals by earlier calculations and learned potentials' estimates, so one may have been missed. Unmeasured cells that seem to be only the host with a little of the guest weren't counted.", "The formation energy depends only on the difference between the two chemical potentials, and other pairs may give the same.", "The potentials depend on a compound of which our lists have no measured structure. If it isn't really so stable, the defect would usually cost less."], "on HSE06": ["Our DFT code then relaxed the perfect cell and four of the defect's structures in HSE06, on the same lattice. The perfect cell's atoms hardly moved. The valence-band top and the gap of 5.65 eV are HSE06's by our DFT code for the crystal's own cell, whose atoms were relaxed likewise, but on a k-mesh and with its symmetry kept. That hardly changed the gap.", "The study in r²SCAN has these doubts. A hole traps itself beside it by 0.62 eV, and in the perfect crystal by 0.51 eV, so the defect hardly binds it, and the energy and levels at a charge of +1 aren't counted. The hybrid started only from its structures, so a level beside a charge of +1 isn't settled here either.", "At a charge of +2, some of the holes are in a bond between the host's own O atoms. In HSE06 the lowest such bond that we found in the perfect crystal, calculated likewise, has its own level (+2/0) 0.46 eV above the valence-band top. The defect's state in HSE06 lies about as low as it would with such holes in such bonds far away, so they are taken as the host's, and that method counts no charge from +2 up. Whether a charge more positive than 0 is stable isn't known.", "At each structure's end our DFT code searched for a lower electronic state, with the net spin free. The atoms were held in that search, so it can miss a state that is lower only once they have moved. For the states that count it found none more than 0.03 eV lower.", "With r²SCAN, VASP also relaxed the states that are stable or nearly so in a larger supercell, of 160 atoms whose images lie 15.0 Å apart, and corrected them likewise. That changed their energies by +0.01 eV at +2, −0.01 eV at +1, 0.00 eV at 0 and +0.07 eV at −2. HSE06 wasn't run in that cell, and its energies at those charges are given the same changes. Any other charge takes the change of the nearest one that was repeated without a trapped carrier. Where its own hole is spread and not trapped, that state takes the change of the one without it.", "As the Fermi level rises through the gap, the defect's charge seems to go from +2 to 0. (+2/0) isn't settled, and came out 0.44 eV above the valence-band top and 5.21 eV below the conduction-band bottom. It takes more than one electron at once (negative U), and there the charge +1 lies 0.16 eV higher. No negative state was found to be stable in the gap (though the crossing (0/−2) lies only 0.12 eV inside the conduction band).", "Counting from the valence-band top, the study from r²SCAN's energies, in the same gap, has (+1/0) at 0.62 eV. That study's energy at a charge of +1 isn't plain r²SCAN's, whose self-interaction tends to spread a carrier. The trapped hole's energy is taken from its orbital, as calculated in the same structure without that carrier. Not all of that study's levels are settled.", "At a charge of 0, it has 6 O at 2.18 Å, where Y had 6 O at 2.28 Å. At a charge of +2, it has 6 O at 2.00 to 2.20 Å, where Y had 6 O at 2.28 Å, and lies 0.3 Å off the site, and one O atom has moved 0.9 Å off its site, and two O have formed a bond of 1.49 Å.", "The defect's own relaxation in HSE06 gained 0.05 eV at +2, 0.01 eV at +1, 0.00 eV at 0 and 0.02 eV at −2. With self-interaction taken out, the study in r²SCAN traps a hole 0.62 eV from the valence-band top, at a charge of +1. Methods can differ by half an eV or more on such a carrier, even on one structure.", "The following capture's numbers are only for information, and aren't settled, since one of its two states isn't counted as stable. At a charge of +2 the defect can capture an electron from the conduction-band bottom, which frees 5.06 eV. The atoms then move, by 5.7 amu^½ Å in mass-weighted distance, and give 4.28 eV to phonons, so the emission peaks at 0.78 eV. Of that relaxation, 0.33 eV is the correction for the cell's size, mostly for the ions' polarisation beyond it. The motion and its forces are only those within the cell. By the forces that set off that motion, the phonons' mean energy is 53 meV, and so the Huang–Rhys factor is 80. That makes the band 1.13 eV wide at half its height in the cold, and 1.28 eV at 300 K. The two states' parabolas cross 0.04 eV up, which is the classical barrier to capture without light. Any error in HSE06's gap passes into these energies. This capture is at the level (+2/+1), 0.60 eV above the valence-band top and 5.06 eV below the conduction-band bottom. That isn't among the levels above, since the state at a charge of +1 misses being stable by 0.16 eV where it comes nearest. In that state, with one unpaired electron and 74% of the atoms' spin on one O, it has 6 O at 2.06 to 2.29 Å, where Y had 6 O at 2.28 Å.", "Where Sc has a partly filled d or f shell, its levels are less sure, since its starting structures and spins come from semilocal functionals, and a hybrid too can misplace such a shell.", "HSE06 often makes so wide a gap too narrow, by a few tenths of an eV or, in the widest, by over 2 eV, so levels may lie further from one edge or both than is given, and one just inside the true gap may be missed.", "This Sc has no valence electron left to give once the defect's charge is 0, so at +2 the further holes are on the host's atoms."], "on DD-RSH-CAM": ["Our DFT code then relaxed the perfect cell and four of the defect's structures in DD-RSH-CAM, on the same lattice. The perfect cell's atoms moved by up to 0.01 Å, which gained 0.03 eV, and the defect's structures were given the same moves beforehand. The valence-band top and the gap of 7.08 eV are DD-RSH-CAM's by our DFT code for the crystal's own cell, whose atoms were relaxed likewise, but on a k-mesh and with its symmetry kept. That hardly changed the gap. DD-RSH-CAM's share of exact exchange falls from 100% at short range to 27% at long range, which is the inverse of the crystal's electronic permittivity, and is half way between at 0.3 Å.", "The study in r²SCAN has these doubts. A hole traps itself beside it by 0.62 eV, and in the perfect crystal by 0.51 eV, so the defect hardly binds it, and the energy and levels at a charge of +1 aren't counted. The hybrid started only from its structures, so a level beside a charge of +1 isn't settled here either.", "At a charge of +2, some of the holes are in a bond between the host's own O atoms. In DD-RSH-CAM the lowest such bond that we found in the perfect crystal, calculated likewise, has its own level (+2/0) 1.54 eV above the valence-band top. The defect's state in DD-RSH-CAM lies about as low as it would with such holes in such bonds far away, so they are taken as the host's, and that method counts no charge from +2 up. Whether a charge more positive than +1 is stable isn't known.", "At each structure's end our DFT code searched for a lower electronic state, with the net spin free. The atoms were held in that search, so it can miss a state that is lower only once they have moved. For the states that count it found none more than 0.03 eV lower.", "With r²SCAN, VASP also relaxed the states that are stable or nearly so in a larger supercell, of 160 atoms whose images lie 15.0 Å apart, and corrected them likewise. That changed their energies by +0.01 eV at +2, −0.01 eV at +1, 0.00 eV at 0 and +0.07 eV at −2. DD-RSH-CAM wasn't run in that cell, and its energies at those charges are given the same changes. Any other charge takes the change of the nearest one that was repeated without a trapped carrier. Where its own hole is spread and not trapped, that state takes the change of the one without it.", "As the Fermi level rises through the gap, the defect's charge seems to go from +2 to +1, then 0, then −2. (+2/+1) isn't settled, and came out 1.55 eV above the valence-band top and 5.53 eV below the conduction-band bottom. (+1/0) isn't settled, and came out 1.55 eV above the valence-band top and 5.53 eV below the conduction-band bottom. (0/−2) isn't settled: at a charge of −1, its hole might trap itself in so polar a crystal, and no distortion that would trap it was calculated. Whatever that state's energy, the charges 0 and −2 cross 6.88 eV above the valence-band top and 0.20 eV below the conduction-band bottom. The charge of 0 may not be stable at all, since the state at a charge of −1 may lie lower.", "Counting from the valence-band top, the study from r²SCAN's energies, in HSE06's gap of 5.7 eV, has (+1/0) at 0.62 eV. That puts (+1/0) 5.04 eV below HSE06's conduction-band bottom. That study's energy at a charge of +1 isn't plain r²SCAN's, whose self-interaction tends to spread a carrier. The trapped hole's energy is taken from its orbital, as calculated in the same structure without that carrier. Not all of that study's levels are settled.", "At a charge of 0, it has 6 O at 2.18 Å, where Y had 6 O at 2.28 Å. At a charge of +1, with one unpaired electron and 85% of the atoms' spin on one O, it has 6 O at 2.05 to 2.30 Å, where Y had 6 O at 2.28 Å. At a charge of +2, it has 6 O at 2.00 to 2.20 Å, where Y had 6 O at 2.28 Å, and lies 0.3 Å off the site, and one O atom has moved 0.9 Å off its site, and two O have formed a bond of 1.47 Å.", "The defect's own relaxation in DD-RSH-CAM gained 0.10 eV at +2, 0.07 eV at +1, 0.00 eV at 0 and 0.04 eV at −2. With self-interaction taken out, the study in r²SCAN traps a hole 0.62 eV from the valence-band top, at a charge of +1. Methods can differ by half an eV or more on such a carrier, even on one structure.", "The following capture's numbers are only for information, and aren't settled, since its level isn't. At a charge of +1 the defect can capture an electron from the conduction-band bottom, which frees 5.53 eV. The atoms then move, by 2.8 amu^½ Å in mass-weighted distance, and give 1.47 eV to phonons, so the emission peaks at 4.06 eV. Of that relaxation, 0.35 eV is the correction for the cell's size, mostly for the ions' polarisation beyond it. The motion and its forces are only those within the cell. By the forces that set off that motion, the phonons' mean energy is 49 meV, and so the Huang–Rhys factor is 30. That makes the band 0.63 eV wide at half its height in the cold, and 0.74 eV at 300 K. The two states' parabolas cross 2.8 eV up, which is the classical barrier to capture without light. Any error in DD-RSH-CAM's gap passes into these energies.", "Where Sc has a partly filled d or f shell, its levels are less sure, since its starting structures and spins come from semilocal functionals, and a hybrid too can misplace such a shell.", "In our tests on oxides of Zn, Cd or main-group metals, DD-RSH-CAM's gap was usually wider than the measured one, in nine of them by 0.7 eV on average. So this gap may be too wide, and levels may lie nearer one edge or both than is given.", "The search can miss holes that are trapped on separate anions, and the hybrid was given a further start for them only where its notes say so, on one choice of atoms. So a state with several holes may lie lower than any here, by some tenths of an eV or more, which would move or add levels on the valence band's side.", "This Sc has no valence electron left to give once the defect's charge is 0, so at +2 the further holes are on the host's atoms."]}, "run_times": ["HSE06 single point, with a search for lower states, in our DFT code (80 atoms): 388 s on 8 vCPUs (AMD EPYC).", "HSE06 relaxation, with a search for lower states, in our DFT code, 2 runs (80 atoms): 232 to 1,993 s each on 8 vCPUs (AMD EPYC, Intel Xeon).", "HSE06 band edges of the host in our DFT code (40 atoms): 54 s on 16 vCPUs (AMD EPYC).", "HSE06 relaxation of the host's own cell in our DFT code (40 atoms): 318 s on 8 vCPUs (Intel Xeon).", "HSE06 band edges of the host in our DFT code (40 atoms): 151 s on 8 vCPUs (Intel Xeon).", "HSE06 relaxation, with a search for lower states, in our DFT code, 4 runs (80 atoms): 15 to 30 s each on one H200.", "DD-RSH-CAM single point, with a search for lower states, in our DFT code (80 atoms): 528 s on 8 vCPUs (AMD EPYC).", "DD-RSH-CAM relaxation, with a search for lower states, in our DFT code (80 atoms): 414 s on 8 vCPUs (AMD EPYC).", "DD-RSH-CAM band edges of the host in our DFT code (40 atoms): 93 s on 16 vCPUs (AMD EPYC).", "DD-RSH-CAM relaxation of the host's own cell in our DFT code (40 atoms): 278 s on 8 vCPUs (AMD EPYC).", "DD-RSH-CAM band edges of the host in our DFT code (40 atoms): 675 s on 8 vCPUs (Intel Xeon).", "DD-RSH-CAM relaxation, with a search for lower states, in our DFT code, 4 runs (80 atoms): 24 to 62 s each on one H200.", "HSE06 single point, with a search for lower states, in our DFT code (80 atoms): 21 s on one H200.", "DD-RSH-CAM single point, with a search for lower states, in our DFT code (80 atoms): 13 s on one H200.", "HSE06 single point of a reference in our DFT code, 2 runs (2 atoms): 32 to 34 s each on 8 vCPUs (AMD EPYC).", "r²SCAN single point, with a search for lower states, in our DFT code, 3 runs (80 atoms): 51 to 115 s each on 8 vCPUs (AMD EPYC, Intel Xeon).", "r²SCAN single point of a reference in our DFT code, 2 runs (2 atoms): 11 s each on 8 vCPUs (AMD EPYC, Intel Xeon)."]}